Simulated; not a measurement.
{"formula": "ScAuZn11", "space_group": "C2/m", "property": "relaxed structure and formation energy", "method": {"name": "r²SCAN", "program": "dft", "known_error": "On alloys and other crystals with few anions or none in our tests, it missed measured formation enthalpies by 0.05 eV per atom and volumes by 1.5% on average. Its competing phases and elements may have used any of our builds. Put on one zero, their energies agreed within 0.13 meV per atom in nine of ten, but about one magnetic run in fifty ended in another state."}, "notes": ["A learned potential took the relaxation's first steps, and DFT finished it. No distortion of lower symmetry was looked for, except any that an order of spins or orbitals brings, so the crystal may be unstable against one.", "The values with spin–orbit coupling rest on a further run, with no atom moved. All the others leave it out.", "The hull is built from a list of measured and predicted phases of these elements, in the same method. Most of those were relaxed by a learned potential and then loosely by DFT, which in a few left the potential's cell as it was.", "In our tests the cohesive energies of 22 transition metals missed by 0.4 eV per atom on average, and a compound carries its elements' errors in proportion.", "The states at the Fermi level are averaged over about 0.1 eV.", "A label such as Zn1 counts that element's sites, in the structure's order.", "The formation energy is relative to hcp Sc (ferromagnetic in r²SCAN, unlike the real metal; the moments lower that metal by about 40 meV per Sc atom), fcc Au and hcp Zn.", "Our list of phases has no other structure of this formula, so none was compared."], "structure": {"cell": {"a": 5.124, "b": 12.388, "c": 6.695, "beta": 112.41}, "sites": [["Sc", "2a", 0, 0, 0], ["Au", "2c", 0, 0, 0.5], ["Zn", "2d", 0, 0.5, 0.5], ["Zn", "4e", 0.25, 0.25, 0], ["Zn", "8j", 0.0958, 0.3924, 0.2091], ["Zn", "8j", 0.1812, 0.1778, 0.3497]], "relaxed_in": "r²SCAN", "before_relaxation": {"source": "a calculated one from the Alexandria database", "space_group": "C2/m", "cell": {"a": 5.273, "b": 12.492, "c": 6.762, "beta": 112.53}, "sites": [["Sc", "2a", 0, 0, 0], ["Au", "2c", 0, 0, 0.5], ["Zn", "2d", 0, 0.5, 0.5], ["Zn", "4e", 0.25, 0.25, 0], ["Zn", "8j", 0.0966, 0.3922, 0.2094], ["Zn", "8j", 0.1784, 0.1775, 0.3488]]}}, "values": {"formation_energy_eV_per_atom": -0.186, "energy_above_hull_meV_per_atom": 23, "cohesive_energy_eV_per_atom": 2.0, "band_gap_eV": 0.0, "states_at_fermi_level_per_eV_per_atom": 0.26, "unenhanced_sommerfeld_coefficient_mJ_per_K2_per_mol_of_atoms": 0.61, "density_g_per_cm3": 8.12, "volume_Å3_per_atom": 15.11, "magnetic_order": "none", "formation_energy_with_spin_orbit_eV_per_atom": -0.19, "band_gap_with_spin_orbit_eV": 0.0, "states_at_fermi_level_with_spin_orbit_per_eV_per_atom": 0.26, "dimensions_of_bonding": 3, "is_polar": false, "nearest_neighbours_Å": {"Zn–Zn": 2.51, "Au–Zn": 2.56, "Sc–Zn": 3.09}, "neighbours": {"Sc": "18 Zn at 3.09 to 3.35 Å and 2 Au at 3.35 Å", "Au": "10 Zn (2 at 2.56, 4 at 2.60 and 4 at 2.73 Å) and 2 Sc at 3.35 Å [icosahedron]", "Zn1": "8 Zn (4 at 2.56 and 4 at 2.70 Å), 2 Au at 2.56 Å and 2 Sc at 3.35 Å [icosahedron]", "Zn2": "10 Zn at 2.51 to 2.69 Å and 2 Sc at 3.35 Å [icosahedron]", "Zn3": "9 Zn at 2.51 to 2.91 Å, 1 Au at 2.60 Å and 2 Sc at 3.13 and 3.20 Å [distorted icosahedron]", "Zn4": "12 Zn at 2.58 to 3.22 Å, 1 Au at 2.73 Å and 1 Sc at 3.09 Å"}, "lowest_mixture_of_other_formulas": [{"formula": "Sc2Zn17", "space_group": "R-3m", "share_of_atoms": 0.706, "formation_energy_eV_per_atom": -0.212, "structure_is_by_analogy": true}, {"formula": "AuZn3", "space_group": "Pm-3n", "share_of_atoms": 0.286, "formation_energy_eV_per_atom": -0.18, "structure_is_from": "the Materials Project"}, {"formula": "ScAu2", "space_group": "I4/mmm", "share_of_atoms": 0.008, "formation_energy_eV_per_atom": -0.874, "structure_is_from": "the Materials Project"}], "energy_above_that_mixture_meV_per_atom": 23}, "notes_on_the_results": {"notes": ["No lower state came from starting with parallel or opposed spins."]}, "run_times": {"relaxation_and_ground_state": ["The learned potential PET-MAD, first guess at the structure, which DFT may not use (13 atoms): 17 s on 4 vCPUs (AMD EPYC).", "r²SCAN single point, 2 runs (13 atoms): 18 s (192 k-points, light settings) and 19 s (48 k-points, spin-polarised) on 4 vCPUs (AMD EPYC).", "r²SCAN single point, 8 runs: from 11 s (13 atoms, 192 k-points, spin-polarised, light settings) to 39 s (26 atoms, 96 k-points, spin-polarised, light settings) on 16 vCPUs (AMD EPYC), summing to 3.0 min.", "r²SCAN relaxation, 2 runs (13 atoms): 20 s (240 k-points, 5 steps) and 24 s (450 k-points, 4 steps) on 16 vCPUs (AMD EPYC).", "r²SCAN single point with band energies (13 atoms, 240 k-points, bands at 338 k-points): 13 s on 16 vCPUs (AMD EPYC).", "r²SCAN single point with density of states (13 atoms, 108 k-points, 864-point k-mesh for the density of states): 13 s on 16 vCPUs (AMD EPYC).", "r²SCAN+SOC single point with density of states (13 atoms, 108 k-points, 864-point k-mesh for the density of states): 52 s on 16 vCPUs (AMD EPYC).", "Together these used 84 vCPU-minutes."]}}